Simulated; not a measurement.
{"formula": "La4Ni3Si", "space_group": "Pmm2", "property": "orbital make-up of the electronic states", "method": {"name": "r²SCAN, with Löwdin's projections of the states", "program": "our DFT code", "known_error": "In our tests on 61 crystals, our DFT code and VASP agreed within 0.05 eV on a centre and 1 point on a share nine times in ten, but another choice of orbitals often changes a share by 10 to 60% of itself, and typically moves a centre by 0.1 eV, or by 0.3 for an early metal's d and 0.7 for a metal's p."}, "notes": ["Our DFT code projects the states on free atoms' orbitals, made orthogonal by Löwdin's method, and our own script averages over energy, so counts and shares are approximate.", "A shell's centre is the mean energy of the middle 80% of its filled states, over all its element's atoms, and its marks are the means around their 10% and 90% points. Its count includes its share of the bonds, so a formally empty shell has one too.", "Energies are from the Fermi level, and states are counted down to −12 eV, or −17 for La 5d and Si 3p. A shell may have gaps between its marks, so its centre is a mean and needn't be a level. Weight in a distant band can pull a mark far out, and the centre too.", "Densities of states are of both spins, and are converged to about 5%, except beside narrow peaks and in dips. Those at the Fermi level are averaged over about 0.1 eV, so beside a steep edge they take in its tail.", "The rest of the states lies in shells that aren't named, such as most elements' outer s, or in no orbital, as between the atoms. Most metals' empty p shells aren't projected on, so their neighbours' counts and shares take in part of that weight.", "The d shell of La is wide enough to take in part of the neighbours' states, so its weight in the filled states and at the Fermi level can be too high.", "The f shell of La is empty in the free atom, so its count is mixed in from other states, and its weight in the filled states and at the Fermi level depends much on the projection."], "structure": {"cell": {"a": 4.443, "b": 4.346, "c": 9.65}, "sites": [["La", "1a", 0, 0, 0], ["La", "1b", 0, 0.5, 0.3129], ["La", "1c", 0.5, 0, 0.4855], ["La", "1d", 0.5, 0.5, 0.7787], ["Ni", "1a", 0, 0, 0.691], ["Ni", "1b", 0, 0.5, 0.591], ["Ni", "1c", 0.5, 0, 0.2007], ["Si", "1d", 0.5, 0.5, 0.0992]], "relaxed_in": "r²SCAN", "starting_structure": "a calculated one from the Alexandria database"}, "values": {"filled_shells": {"La 5d": {"electrons_per_atom": 2.4, "centre_eV": -1.81, "lower_mark_eV": -4.3, "upper_mark_eV": -0.2}, "La 4f": {"electrons_per_atom": 0.2, "centre_eV": -1.49, "lower_mark_eV": -3.0, "upper_mark_eV": -0.2}, "Ni 3d": {"electrons_per_atom": 8.8, "centre_eV": -1.9, "lower_mark_eV": -2.7, "upper_mark_eV": -0.9}, "Si 3p": {"electrons_per_atom": 3.0, "centre_eV": -2.34, "lower_mark_eV": -3.9, "upper_mark_eV": -0.7}}, "states_at_the_fermi_level_per_eV_per_atom": 0.82, "mean_states_per_eV_per_atom_in_ranges_from_the_fermi_level": {"−1.5 to 0 eV": 1.13, "−0.3 to 0 eV": 1.01, "0 to 0.3 eV": 0.78, "0 to 1.5 eV": 0.94}, "shares_at_the_fermi_level_percent": {"La 5d": 54, "Ni 3d": 23, "La 4f": 5, "Si 3p": 4, "the rest": 14}, "states_at_the_fermi_level_per_eV_per_atom_of_its_element": {"La 5d": 0.89, "La 4f": 0.076, "Ni 3d": 0.5, "Si 3p": 0.26}}, "ground_state": {"method": "r²SCAN", "program": "our DFT code", "energy_above_hull_meV_per_atom": 34, "magnetic_order": "none"}, "notes_on_the_results": {"notes": ["Within 1.5 eV of the Fermi level the density of states, per eV and atom and averaged over about 0.1 eV, is highest (1.68) at the lower end of that range. Within 1.5 eV of the Fermi level it is lowest (0.71) at +0.45 eV."]}, "run_times": {"this_property": ["Our DFT code, r²SCAN single point with density of states (8 atoms, 256 k-points, 1,575-point k-mesh for the density of states): 76 s on 16 vCPUs (Intel Xeon)."]}}